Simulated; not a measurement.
{"formula": "Ga5As3S3", "space_group": "Pmm2", "property": "point defect", "of": {"defect": "As on S's site", "site": ["S", "2h", 0.5, 0.3401, 0.2738]}, "method": {"name": "DD-RSH-CAM supercell at one k-point, with the atoms held where r²SCAN left them after a search in PBEsol, and corrected for its size", "program": "VASP 6.6.1, with our DFT code for the band gap and the permittivities, and pydefect 0.10.1 for the correction"}, "notes": ["Only the nearest neighbours are listed, so longer bonds may be left out.", "The remaining notes are on the crystal's structure and ground state.", "The gap in r²SCAN is typically 20 to 30% too narrow, by our tests."], "values": {"host_band_gap_eV": 1.98, "stable_charges": [0, -1], "further_charges_may_be_stable": true, "transition_levels": [{"charges": "0/-1", "above_valence_band_eV": 0.62, "below_conduction_band_eV": 1.36}]}, "structure": {"cell": {"a": 3.884, "b": 11.606, "c": 5.577}, "sites": [["Ga", "1a", 0, 0, 0], ["Ga", "2g", 0, 0.3454, 0.0274], ["Ga", "2h", 0.5, 0.1748, 0.5042], ["As", "1c", 0.5, 0, 0.2597], ["As", "2g", 0, 0.1767, 0.7627], ["S", "1b", 0, 0.5, 0.7964], ["S", "2h", 0.5, 0.3401, 0.2738]], "relaxed_in": "r²SCAN", "starting_structure": "a calculated one, made by putting other elements into a structure from the Materials Project or the Crystallography Open Database and relaxing it with the learned potential PET-OMat"}, "ground_state": {"method": "r²SCAN", "program": "our DFT code", "energy_above_hull_meV_per_atom": 20, "magnetic_order": "none"}, "notes_on_the_results": {"notes": ["Charges from +1 to −1 were calculated, in a supercell of 55 atoms whose images lie 9.6 Å apart. There, at one mean-value k-point, away from Γ, VASP relaxed ten defect structures with PBEsol, and then, with r²SCAN, the best at each charge that the defect held. A relaxation stops, often at its first step in the second functional, once it is predicted to gain under 4 meV more in the first or 8 meV in the second, and that gain is counted. One that runs out of steps may have up to 50 meV left. The size correction (after Kumagai and Oba) uses a static permittivity of 10.2 to 12.7 by axis. Of two sites it is on the one that is lowest at a charge of −1, by 1.05 eV in PBEsol. Its other charges were started only there, and on another site its levels may differ.", "VASP then ran DD-RSH-CAM on two of the defect's structures and on the perfect cell, with the atoms held. Those are the states that were stable in r²SCAN or might become so, and the hybrid hasn't tested any other charge. The valence-band top is the perfect cell's highest level, moved by r²SCAN's step from its k-point to the true top, and the gap of 2.0 eV is DD-RSH-CAM's by our DFT code. DD-RSH-CAM's share of exact exchange falls from 100% at short range to 13% at long range, which is the inverse of the crystal's electronic permittivity, and is half way between at 0.4 Å.", "As the Fermi level rises through the gap, the defect's charge goes from 0 to −1. (0/−1) lies 0.62 eV above the valence-band top and 1.36 eV below the conduction-band bottom. No positive state was found to be stable in the gap (but no starting structure put a second hole into the first one's distortion).", "Counting from the valence-band top, the study from r²SCAN's energies, in HSE06's gap of 1.7 eV, has (0/−1) at 0.46 eV. That puts (0/−1) 1.25 eV below HSE06's conduction-band bottom. That study's energy at a charge of 0 isn't plain r²SCAN's, whose self-interaction tends to spread a carrier. The trapped hole's energy is taken from its orbital, as calculated in the same structure without that carrier.", "At a charge of −1, it has 3 Ga at 2.38 to 2.43 Å, where S had 3 Ga at 2.31 to 2.38 Å, and lies 0.4 Å off the site. At a charge of 0, with one unpaired electron and 68% of the atoms' spin on one As, it has 3 Ga at 2.40 to 2.45 Å, where S had 3 Ga at 2.31 to 2.38 Å.", "With self-interaction taken out, the study in r²SCAN traps a hole 0.46 eV from the valence-band top, at a charge of 0. Methods can differ by half an eV or more on such a carrier, even on one structure."], "on_the_method": {"known_error": "This sort of defect wasn't checked systematically, but donors' levels deeper than 0.1 eV were 0.4 eV from measured ones on average, and anion vacancies' 0.2 eV."}}, "run_times": {"this_property": ["Our DFT code, r²SCAN DFPT permittivity and Born charges with their ground state (11 atoms, 100 k-points, further k-points of its own for the field's response): 81 s on 16 vCPUs (AMD EPYC).", "Our DFT code, RPA@r²SCAN dielectric matrix at one q-point with its ground state (11 atoms, 4 k-points, 1,049 empty bands, 150 eV screening cutoff): 67 s on 16 vCPUs (Intel Xeon).", "Our DFT code, DD-RSH-CAM single point (11 atoms, 64 k-points): 83 s on 16 vCPUs (AMD EPYC).", "Our DFT code, DD-RSH-CAM's screened stand-in single point with band energies (11 atoms, 64 k-points, bands at 4 k-points): 2.3 min on 16 vCPUs (AMD EPYC).", "Our DFT code, r²SCAN single point (11 atoms, 32 k-points): 12 s on 4 vCPUs (Intel Xeon).", "Our DFT code, HSE06 single point with band energies (11 atoms, 64 k-points, bands at 4 k-points): 1.8 min on 16 vCPUs (AMD EPYC).", "Our DFT code, r²SCAN single point with band energies (11 atoms, 72 k-points, bands at 4 k-points): 20 s on 4 vCPUs (Intel Xeon).", "Our DFT code, r²SCAN DFPT Γ-point phonons, permittivity and Born charges with their ground state (11 atoms, 100 k-points, further k-points of its own for the field's response): 2.2 min on 16 vCPUs (Intel Xeon).", "pydefect, finite-size charge corrections, 15 runs: 2 to 4 s each on 4 vCPUs, summing to 38 s.", "Its runs, timed or not, include those on the perfect crystal, and the semilocal search for the defect's structures."]}}